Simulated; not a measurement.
{"formula": "ScVO4", "space_group": "I4_1/a", "property": "point defect", "of": {"defect": "Mo on V's site"}, "method": {"name": "r²SCAN supercell at one k-point, searched from several starting structures in PBEsol, relaxed in VASP, given its energies by single points in our DFT code, corrected for its size, and set against HSE06's band edges", "program": "VASP 6.6.1 for the supercells' structures, with our DFT code for their energies, our DFT code for the band edges and the permittivity, our DFT code for the search for higher spins, and pydefect 0.10.1 for the correction", "known_error": "Twenty donors' levels were 0.15 eV from measured ones on average, but the seven deeper than 0.1 eV were 0.4 off and the worst 1.4; formation energies were 0.5 eV off for Schottky and Frenkel pairs, nearly all in halides, and a like calculation of neutral oxygen vacancies was 0.8 eV off. All those tests but the oxygen vacancies' had VASP's energies for the supercells, and not our DFT code's. For those energies the cells weren't relaxed again in our DFT code, which would usually change the energies only slightly. A capture's relaxation and emission peak are more sensitive to that."}, "notes": ["Charges from +1 to −1 were calculated, in a supercell of 96 atoms whose images lie 9.7 Å apart. There, at one mean-value k-point, away from Γ, VASP relaxed seven defect structures with PBEsol, and then, with r²SCAN, the best at each charge that the defect held. A relaxation stops, often at its first step in the second functional, once it is predicted to gain under 4 meV more in the first or 8 meV in the second, and that gain is counted. One that runs out of steps may have up to 50 meV left. The size correction (after Kumagai and Oba) uses a static permittivity of 16 to 25 by axis.", "Only the nearest neighbours are listed, so longer bonds may be left out. In such a compound of V, HSE06's gap may be too wide as well as too narrow, and the levels' depths err with it. The edges' error also passes into the formation energies of charged states, and of those with a shallow or localised carrier.", "The remaining notes are on the crystal's structure and ground state.", "In our tests on thirteen oxides of pentavalent V, the gap in r²SCAN was from 13% narrower than the measured one to 30% wider, and more often wider."], "caution": "Some of these results are doubtful; see the notes after them.", "structure": {"origin_choice": 2, "cell": {"a": 4.851, "c": 10.621}, "sites": [["Sc", "4a", 0, 0.25, 0.125], ["V", "4b", 0, 0.25, 0.625], ["O", "16f", 0.1617, 0.0111, 0.2928]], "relaxed_in": "r²SCAN", "starting_structure": "a calculated one from the Open Quantum Materials Database"}, "values": {"host_band_gap_eV": 3.98, "stable_charges": null, "transition_levels": [{"charges": "+1/0", "above_valence_band_eV": 3.17, "below_conduction_band_eV": 0.81}], "formation_energy_with_fermi_level_at_valence_band_top_eV": {"+1": -2.71, "0": 0.45}, "formation_energy_with_fermi_level_in_mid_gap_eV": -0.73, "growth_for_these_energies": {"favours_the_defect": "most", "chemical_potentials_from_elements_at_0_K_eV": {"Mo": -1.97, "V": -3.44}, "in_equilibrium_with": ["solid Sc₂O₃ from the Materials Project", "solid V₅O₉", "solid Sc₂Mo₃O₁₂ from the Materials Project"]}, "unpaired_electrons": {"+1": 0, "0": 1}, "capture_of_a_carrier": {"charge_before": 0, "captures": "hole", "zero_phonon_line_eV": 3.17, "relaxation_energy_eV": null, "mean_phonon_energy_meV": null, "huang_rhys_factor": null, "classical_barrier_to_nonradiative_capture_eV": null, "emission_peak_if_radiative_eV": null, "emission_width_at_300_K_eV": null}}, "ground_state": {"method": "r²SCAN", "program": "our DFT code", "energy_above_hull_meV_per_atom": 24, "magnetic_order": "none"}, "notes_on_the_results": {"notes": ["Aligned by the mean electrostatic potential, HSE06's valence-band top lies 0.66 eV below r²SCAN's, and its conduction-band bottom 0.58 eV above r²SCAN's, whose gap is 2.74 eV with the supercell's settings. Unless it is said below, a deep level stays put while those edges move, so its depth changes by that edge's shift.", "The formation energies and levels are from single points in our DFT code with r²SCAN, at the same k-point, on the structures that VASP relaxed: the perfect cell's and the defect's at charges of +1, 0 and −1. The elements' energies are our DFT code's too, as the chemical potentials are. The structures, the spins, the orbitals that decide which states count and the relaxation that follows a capture are VASP's. So are r²SCAN's own gap and band edges above, and the energy by which the perfect crystal traps a carrier, which therefore compares only roughly with the energies here.", "At a charge of +1, it has 4 O at 1.78 Å, where V had 4 O at 1.73 Å. At a charge of 0, with one unpaired electron and 48% of the atoms' spin on one Mo, it has 4 O at 1.82 Å, where V had 4 O at 1.73 Å.", "Where a closed shell's last filled and first empty orbitals lay close in energy and were at least partly localised, our DFT code relaxed it in r²SCAN both without spin and as a triplet. For the charge of −1, where they lay 0.02 eV apart, the triplet puts an electron into the conduction band, and so isn't counted as a state of the defect; its total energy is 0.36 eV lower than the closed shell's. With the true, wider gap the defect might hold such a triplet, so the spin at −1 is unsure in r²SCAN. No state with opposed spins and no net moment was sought.", "For the charge of −1 the higher spin is passed over only for how its spread carriers are counted. With the true, wider gap the defect might hold them otherwise than in r²SCAN, and that spin might then be the lower. So the energy at a charge of −1 turns on that, and isn't settled. That leaves the list of stable charges unsettled.", "At a charge of 0 the defect can capture a hole from the valence-band top, which frees 3.17 eV. The energy that the atoms then give to phonons is too sensitive to the small forces that were left on the initial structure, so it isn't given, and nor is what follows from it. Any error in HSE06's gap passes into these energies. The hole is taken from its band's edge, though by this method it first traps itself in this crystal, by perhaps 0.25 eV, which would lower the zero-phonon line by as much.", "Where Mo has a partly filled d or f shell, its levels are less sure, since r²SCAN misplaces such a shell. At a charge of −1 the extra electrons spread widely from each of the search's usual starting structures that settled in PBEsol, whose conduction band lies too low. So three distorted starting structures were relaxed again at a k-point where that band lies 0.08 eV higher. None gave a settled structure with those electrons localised in the gap. A DX centre isn't ruled out.", "This method gives each carrier all of its band edge's move from r²SCAN to HSE06, or none of it, though a carrier may really take a part. Carriers in a wide orbital are given all of it, which raises the calculated state by 1.2 eV at a charge of −1, and may be too much. So the energy at a charge of −1 turns on that, and isn't settled.", "These numbers aren't settled, and are only for information. The charges that came out stable are +1 and 0. With the Fermi level at the valence-band top, the formation energy came out at 5.26 eV at a charge of −1.", "O₂ is taken as no richer than at 1000 K and 1 bar, and all else is at 0 K. With the Fermi level less than 2.71 eV above the valence-band top its energy is below zero, so it would form until it had pushed the Fermi level back.", "The remaining notes are on the crystal's structure and ground state.", "The crystal lies 24 meV per atom above another structure of this formula, a measured one (COD 4501809) in space group I4_1/amd."]}, "run_times": {"this_property": ["Our DFT code, r²SCAN single point, 5 runs: from 4 s (12 atoms, 75 k-points) to 3.3 min (96 atoms, 1 k-point, spin-polarised) on 4 vCPUs, summing to 7.9 min.", "Our DFT code, HSE06 single point with band energies (12 atoms, 75 k-points, bands at 1 k-point): 24 s on 16 vCPUs (AMD EPYC).", "Our DFT code, r²SCAN single point with band energies (12 atoms, 147 k-points, bands at 4 k-points): 6 s on 4 vCPUs (AMD EPYC).", "Our DFT code, r²SCAN DFPT Γ-point phonons, permittivity and Born charges with their ground state (12 atoms, 128 k-points, further k-points of its own for the field's response): 15 s on 16 vCPUs (AMD EPYC).", "pydefect, finite-size charge corrections, 10 runs: 2 to 3 s each on 4 vCPUs (AMD EPYC), summing to 24 s.", "Our DFT code, r²SCAN relaxation of a supercell's atoms, to compare its spins, 2 runs (96 atoms, 1 k-point): 4.3 min (3 steps) and 26 min (spin-polarised, 9 steps) on 4 vCPUs (Intel Xeon).", "Its runs, timed or not, include those on the perfect crystal, and any on an element, but not those behind its hull of competing phases."]}}